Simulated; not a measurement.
{"film": "amorphous As₂Se₃", "gas": "NO", "method": "Plane-wave PAW DFT in VASP 6.6.1, at Γ, in fixed periodic cells with one neutral molecule or atom of the gas. The learned potential PET-MAD-S 1.6, with D3, proposed the sites and paths, and chose the optimiser's steps. It knows no spin, so it was shown N₂ in place of NO. The search can therefore miss places where NO takes an electron from the film or reacts with it. Any structure here was then relaxed on r²SCAN+rVV10's own forces, with a cutoff of 400 eV and VASP's standard PAW datasets for most non-metals. Those settings also gave the vibrations, and leave multiple bonds such as N₂'s about 1% too long. Energies are single points at those structures, with more accurate datasets and a cutoff of 600 eV, in r²SCAN+rVV10, rev-vdW-DF2, PBE0-D3(BJ) and r²SCAN. The last lacks long-range dispersion, and any of them may prefer another site or path than the first's. NO is held in its doublet, and DFT tried it both ways round at each proposed place. Energies have no zero-point or thermal term, unless they say so.", "cells": "The film is modelled by 6 periodic cells, with no surface, which were chosen from 10 for a low energy and a wide gap. First a learned NEP potential quenched them from the melt at a median of about 0.5 K/ps under 0.3 GPa, and the learned PET-MAD-S 1.6 annealed those. r²SCAN, in an earlier build of our DFT code, then aged each by keeping whichever of over 100 local disturbances lowered it, and r²SCAN+rVV10 relaxed it to zero stress. This case tried 5 of them, with their atoms relaxed again in VASP.", "check_against_measurements": "This case has no verdict of its own. r²SCAN+rVV10's medians, with zero-point energy, were compared with measurements by marks that were set beforehand. Plain, melt-quenched amorphous SiO₂ passes, against silica glass. For He, Ne, H₂, O₂, Ar and N₂ the barriers to diffusion are off by 0.11 eV (14%) on average, and the permeabilities, at 200 to 1,000 °C, by a factor of 5. With Kr too, the permeabilities' activation energies are off by 0.16 eV (19%). Ar's barriers are too high, and O₂'s and N₂'s too low. SiO₂ of ordinary density that was built by bond switching is too open: its permeabilities are about 30 times too high, and their activation energies just miss their mark of 25%. A looser set of four barriers to diffusion, whose real films may differ from these cells, is off by 44%, and misses its mark of 35%. He's in amorphous ZrSiO₄ is within 1%, and water's is too low by under 10% in SiO₂ and by about a quarter in porous SiCOH, but H₂'s in hydrogenated carbon is six times too high. Against membranes that probably have pores or defects, with no mark, the activation energies of He and H₂ in SiC:H are six to eight times too high, and in the most methylated SiCOH, He's is about 20% too high and CO₂'s a third of the measured one. So a deposited film may pass a gas far more easily than these cells do.", "known_errors": "These are of the barrier to permeation in r²SCAN+rVV10, with percentages of the values' mean size. A case's cells scatter by 0.42 eV (37%) on average, as a standard deviation, so a median of five is itself rough. In cells of 22 films, nearly all of light elements, eight k-points or single points in a second code (our DFT code) each moved it by under 0.01 eV (under 1%) on average. Relaxing at the final settings moved it by 0.02 eV (1%), mostly through one cell that fell by a fifth. In the learned potential, eight copies of the cell with one molecule lowered it by 0.04 eV (3%) on average, and by up to 0.12 eV, in the 20 that converged. A harder search from another seed gave the same value, to 0.03 eV, in 24 of 28 cells, a lower one in two, a higher one in one, and no path in one. ", "film_alone": {"atoms_in_a_cell": {"As": 42, "Se": 63}, "density_g_per_cm3": 4.41, "median_gap_at_Γ_eV": {"r²SCAN+rVV10": 1.4, "rev-vdW-DF2": 1.16, "PBE0-D3(BJ)": 2.58, "r²SCAN": 1.42}}, "definitions": "A cell's path is the lowest that was found on which the gas can go on without end, in any one direction, through the periodic film. A window is a narrow place between two voids, and a top is a maximum of the energy along a path. The barrier to permeation is the highest top's energy minus the free gas's, and is negative where the whole path lies below that. The barrier to diffusion is that top's energy minus the cell's lowest site's, for a gas that has come to equilibrium among the sites. The gas has to stay whole, with no new covalent bond, though it may bind to a metal's ion, and H₂O, NH₃, HF and H₂ to any cation. Nothing here includes pinholes, cracks, grain boundaries, pores wider than a cell or transport after a reaction, any of which can carry far more in a real film. The potential searched the windows, dropping any hop in which the gas reacts, and it alone shows that a path joins up. DFT converged those of its tops that could be the highest, and their rivals, and then relaxed to both sides of the highest. A ring is a loop of the film's bonds at that top. The gas is followed in straight lines from the top to the minima on both sides, and may cross the smallest ring well before or after the top, which counts only if that ring is still whole. A larger ring is also named if one was found around the gas at the top. A top's lowest vibration is taken for the one along the path, and is left out. The gas's vibrations are harmonic, with the film held. One whose force constant is negative or under 0.05 eV/Å² is listed as soft, and is raised to that wherever it's used. The film's strain energy is that of its atoms as they stand, with the gas taken away, minus the relaxed film's. Two of the film's atoms count as bonded up to 0.33 Å beyond their covalent radii's sum, but not a metal to a metal, Si or Ge, nor two cations that only share an edge. A bond is listed as broken or made only if their distance also changes by more than 0.5 Å.", "cells_with_a_value": 5, "doubts": ["Some of these results are doubtful; see the notes after them."], "median_barrier_to_permeation_eV": {"r²SCAN+rVV10": 0.44, "rev-vdW-DF2": 0.38, "PBE0-D3(BJ)": 0.61, "r²SCAN": 0.7}, "methods_with_dispersion_agree_on_that": {"on_the_sign": true, "spread_eV": 0.23, "as_a_percent_of_r²SCAN+rVV10's": 52}, "median_barrier_to_diffusion_eV": {"r²SCAN+rVV10": 0.8, "rev-vdW-DF2": 0.76, "PBE0-D3(BJ)": 0.77, "r²SCAN": 0.79}, "r²SCAN+rVV10's_medians_with_the_gas's_zero-point_energy_eV": {"permeation": 0.47, "diffusion": 0.8}, "rough_permeability": {"about": "By transition-state theory at each cell's highest top alone: (kT/h) × (q_top/q_gas) × exp(−E/kT) × L²/(3V) ÷ RT. E is the barrier to permeation with no zero-point energy, L the path's repeat and V the cell's volume. q_top is the partition function of the gas's vibrations there, less the lowest, and q_gas the free ideal gas's in a unit volume, both from the bottoms of their wells. Every method takes r²SCAN+rVV10's vibrations. For a dilute gas, the flux through a film is this times the difference in pressure, divided by the thickness. It leaves out other paths and tops, tunnelling, the film's own motion and any change in the film on heating. It's therefore uncertain by a power of ten at best, and by many where the barrier is high, the film is cold or the cells differ.", "median_log10_of_mol_per_m_s_Pa": {"25 °C": {"r²SCAN+rVV10": -23.7, "rev-vdW-DF2": -22.5, "PBE0-D3(BJ)": -26.7, "r²SCAN": -28.1}, "200 °C": {"r²SCAN+rVV10": -20.7, "rev-vdW-DF2": -19.9, "PBE0-D3(BJ)": -22.6, "r²SCAN": -23.5}, "400 °C": {"r²SCAN+rVV10": -19.1, "rev-vdW-DF2": -18.6, "PBE0-D3(BJ)": -20.5, "r²SCAN": -21.1}}, "r²SCAN+rVV10's_in_each_cell": {"25 °C": [-25.7, -24.7, -23.7, -22.2, -22.7], "200 °C": [-21.9, -21.3, -20.7, -19.8, -20.0], "400 °C": [-19.9, -19.5, -19.1, -18.5, -18.6]}}, "by_cell": {"cell 1": {"search": "The potential tried 95 windows and relaxed 113 hops among 148 sites, in 73,295 force calls. The path repeats after 14.4 Å. DFT was run at 6 of its 10 tops, and at 5 of rival paths.", "highest_top": {"energy_above_the_free_gas_eV": {"r²SCAN+rVV10": 0.57, "rev-vdW-DF2": 0.43, "PBE0-D3(BJ)": 0.75, "r²SCAN": 0.83}, "r²SCAN+rVV10": {"it_is": "a converged saddle", "zero-point_energy_above_the_free_gas's_eV": 0.03, "gas's_wavenumbers_per_cm": [80, 140, 210, 340, 1740], "gas's_bonds_Å": [1.185], "nearest_contacts_Å": "N···Se 2.56, O···Se 2.83, O···Se 3.07, O···As 3.14, N···As 3.16, N···Se 3.17", "gas's_Bader_charge": -0.25, "gas's_share_of_its_free_spin": 0.91, "from_its_centre_to_the_untouched_film's_nearest_atom_Å": 1.83, "film's_largest_move_Å": "Se 1.18", "film's_strain_energy_eV": 0.67, "film's_bonds_changed": "none", "gas's_atoms_from_its_centre_Å": "N 0.31 0.50 0.24; O -0.27 -0.44 -0.21", "film's_atoms_within_4_Å_of_that_centre": "Se 2.82 0.03 0.15; Se -2.89 0.35 0.50; As 2.21 -0.55 -2.13; Se -0.88 2.25 -2.11; Se 1.10 -3.18 -0.39; Se 0.80 -2.03 2.84; As 2.59 -2.18 1.22; As 1.94 2.85 -1.09; Se -2.45 -2.81 1.31"}}, "barrier_to_diffusion_eV": {"r²SCAN+rVV10": 0.88, "rev-vdW-DF2": 0.76, "PBE0-D3(BJ)": 0.95, "r²SCAN": 0.89}, "the_step_across_that_top_in_r²SCAN+rVV10": {"gas's_move_Å": 5.2, "film's_largest_move_Å": 0.5, "smallest_ring_found_that_the_gas_passes_through": "our search found none, but can miss a large one", "top_above_the_minima_on_its_two_sides,_at_the_relaxations'_settings_eV": [0.19, 0.67]}}, "cell 2": {"search": "The potential tried 74 windows and relaxed 93 hops among 139 sites, in 64,460 force calls. The path repeats after 14.6 Å. DFT was run at 5 of its 10 tops, and at 7 of rival paths.", "highest_top": {"energy_above_the_free_gas_eV": {"r²SCAN+rVV10": 0.51, "rev-vdW-DF2": 0.38, "PBE0-D3(BJ)": 0.72, "r²SCAN": 0.76}, "r²SCAN+rVV10": {"it_is": "a converged saddle", "zero-point_energy_above_the_free_gas's_eV": 0.03, "gas's_wavenumbers_per_cm": [110, 140, 210, 430, 1570], "gas's_bonds_Å": [1.21], "nearest_contacts_Å": "N···As 2.17, O···As 2.74, O···As 2.93, O···Se 3.00, O···Se 3.08, N···As 3.15", "gas's_Bader_charge": -0.43, "gas's_share_of_its_free_spin": 0.91, "from_its_centre_to_the_untouched_film's_nearest_atom_Å": 1.89, "film's_largest_move_Å": "Se 0.65", "film's_strain_energy_eV": 0.49, "film's_bonds_changed": "none", "gas's_atoms_from_its_centre_Å": "N -0.29 -0.57 -0.10; O 0.25 0.50 0.09", "film's_atoms_within_4_Å_of_that_centre": "As -1.93 -0.95 1.26; As 2.89 -0.75 -0.24; As -1.25 2.52 1.18; As 0.80 -0.42 -3.06; Se 2.40 0.97 -1.94; Se -0.84 3.11 -1.11; Se -3.23 1.01 0.76; Se 0.95 -3.73 0.87; Se -2.86 -2.73 -0.01; As -2.55 0.53 -3.00"}}, "barrier_to_diffusion_eV": {"r²SCAN+rVV10": 0.86, "rev-vdW-DF2": 0.8, "PBE0-D3(BJ)": 0.94, "r²SCAN": 0.86}}, "cell 3": {"search": "The potential tried 87 windows and relaxed 77 hops among 108 sites, in 59,465 force calls. The path repeats after 14.1 Å. DFT was run at 5 of its 11 tops, and at 2 of rival paths.", "highest_top": {"energy_above_the_free_gas_eV": {"r²SCAN+rVV10": 0.44, "rev-vdW-DF2": 0.39, "PBE0-D3(BJ)": 0.61, "r²SCAN": 0.7}, "r²SCAN+rVV10": {"it_is": "a converged saddle", "zero-point_energy_above_the_free_gas's_eV": 0.04, "gas's_wavenumbers_per_cm": [140, 180, 230, 270, 1760], "gas's_bonds_Å": [1.178], "nearest_contacts_Å": "N···Se 2.61, N···As 2.95, N···As 2.97, O···Se 3.08, O···Se 3.12, O···Se 3.14", "gas's_Bader_charge": -0.19, "gas's_share_of_its_free_spin": 0.85, "from_its_centre_to_the_untouched_film's_nearest_atom_Å": 2.4, "film's_largest_move_Å": "Se 1.02", "film's_strain_energy_eV": 0.5, "film's_bonds_changed": "none", "gas's_atoms_from_its_centre_Å": "N -0.47 -0.19 0.37; O 0.41 0.17 -0.33", "film's_atoms_within_4_Å_of_that_centre": "Se 0.26 -2.69 0.54; As -1.52 2.47 -0.41; Se 2.18 0.27 2.20; Se -2.23 -0.57 -2.26; As 0.08 -0.39 3.26; Se 0.80 3.26 -0.40; As 2.52 -1.95 1.18; Se 2.87 -1.60 -1.14; As -0.41 -2.08 -2.95; Se -1.28 1.58 3.03; Se 1.07 -0.25 -3.58"}}, "barrier_to_diffusion_eV": {"r²SCAN+rVV10": 0.8, "rev-vdW-DF2": 0.83, "PBE0-D3(BJ)": 0.77, "r²SCAN": 0.79}, "the_step_across_that_top_in_r²SCAN+rVV10": {"gas's_move_Å": 4.3, "film's_largest_move_Å": 0.8, "smallest_ring_found_that_the_gas_passes_through": "our search found none, but can miss a large one", "top_above_the_minima_on_its_two_sides,_at_the_relaxations'_settings_eV": [0.51, 0.3]}}, "cell 4": {"search": "The potential tried 74 windows and relaxed 98 hops among 160 sites, in 64,369 force calls. The path repeats after 14.6 Å. DFT was run at 3 of its 7 tops, and at 3 of rival paths.", "highest_top": {"energy_above_the_free_gas_eV": {"r²SCAN+rVV10": 0.35, "rev-vdW-DF2": 0.09, "PBE0-D3(BJ)": 0.56, "r²SCAN": 0.61}, "r²SCAN+rVV10": {"it_is": "a structure that was relaxed across the path, where the energy was still rising", "zero-point_energy_above_the_free_gas's_eV": 0.04, "gas's_wavenumbers_per_cm": [150, 160, 200, 330, 1730], "gas's_bonds_Å": [1.184], "nearest_contacts_Å": "N···As 2.49, N···As 2.52, O···Se 2.85, N···As 3.03, O···As 3.07, N···Se 3.10", "gas's_Bader_charge": -0.29, "gas's_share_of_its_free_spin": 0.89, "from_its_centre_to_the_untouched_film's_nearest_atom_Å": 2.6, "film's_largest_move_Å": "Se 1.14", "film's_strain_energy_eV": 0.41, "film's_bonds_changed": "none", "gas's_atoms_from_its_centre_Å": "N 0.34 0.52 -0.10; O -0.30 -0.46 0.09", "film's_atoms_within_4_Å_of_that_centre": "As 2.71 0.81 0.59; As 0.67 1.62 -2.35; As 0.11 1.30 2.82; Se -3.15 -0.50 0.10; As 1.51 -2.65 -1.06; Se -0.13 -1.87 -2.70; Se 2.48 2.56 -1.03; As -0.34 -2.03 3.18; As 1.62 -0.42 -3.61; Se 3.24 -1.23 -1.98"}}, "barrier_to_diffusion_eV": {"r²SCAN+rVV10": 0.69, "rev-vdW-DF2": 0.47, "PBE0-D3(BJ)": 0.77, "r²SCAN": 0.7}, "the_step_across_that_top_in_r²SCAN+rVV10": {"gas's_move_Å": 0.3, "film's_largest_move_Å": 0.4, "top_above_the_minima_on_its_two_sides,_at_the_relaxations'_settings_eV": [0.26, 0.37]}}, "cell 5": {"search": "The potential tried 71 windows and relaxed 30 hops among 99 sites, in 30,383 force calls. The path repeats after 14.9 Å. DFT was run at 2 of its 6 tops, and at 0 of rival paths.", "highest_top": {"energy_above_the_free_gas_eV": {"r²SCAN+rVV10": 0.39, "rev-vdW-DF2": 0.28, "PBE0-D3(BJ)": 0.58, "r²SCAN": 0.65}, "r²SCAN+rVV10": {"zero-point_energy_above_the_free_gas's_eV": 0.03, "gas's_wavenumbers_per_cm": [120, 140, 180, 310, 1780], "gas's_bonds_Å": [1.178], "nearest_contacts_Å": "N···Se 2.66, N···As 2.73, O···Se 2.96, O···Se 3.07, N···Se 3.13, O···As 3.41", "gas's_Bader_charge": -0.2, "gas's_share_of_its_free_spin": 0.87, "from_its_centre_to_the_untouched_film's_nearest_atom_Å": 1.96, "film's_largest_move_Å": "Se 1.40", "film's_strain_energy_eV": 0.55, "film's_bonds_changed": "none", "gas's_atoms_from_its_centre_Å": "N 0.04 0.43 -0.46; O -0.03 -0.37 0.40", "film's_atoms_within_4_Å_of_that_centre": "As 2.50 -0.27 -1.40; Se -1.60 -0.37 -2.40; Se -0.33 0.16 3.30; Se 1.42 2.89 0.91; Se -0.91 -3.26 -0.16; As -3.41 -0.10 0.76; As -0.64 -2.62 -2.48; Se 1.74 -2.32 -2.50; As 0.43 2.43 3.08"}}, "barrier_to_diffusion_eV": {"r²SCAN+rVV10": 0.72, "rev-vdW-DF2": 0.64, "PBE0-D3(BJ)": 0.77, "r²SCAN": 0.75}, "the_step_across_that_top_in_r²SCAN+rVV10": {"gas's_move_Å": 3.2, "film's_largest_move_Å": 1.6, "smallest_ring_found_that_the_gas_passes_through": "our search found none, but can miss a large one", "top_above_the_minima_on_its_two_sides,_at_the_relaxations'_settings_eV": [0.43, 0.17]}}}, "notes_on_the_results": {"doubts": ["The search in cell 1 stopped at its limit, so a lower path is more likely to have been missed there.", "The relaxations from the two sides of cell 2's highest top ended in about the same place, so DFT hasn't shown what it joins.", "At cell 2's highest top, the gas has taken 0.4 of an electron, so it's partly an ion, which semilocal functionals tend to favour.", "Across cell 4's highest top the gas's centre moves only 0.3 Å, so there it only turns or shifts, and a lower path may avoid that.", "At cell 4's highest top, no saddle was accepted, and the energy was still rising along the proposed direction, so that value could be too low or too high."]}, "run_times": ["r²SCAN+rVV10 relaxation and vibrations of the free gas, in VASP (2 atoms): 623 s on 16 vCPUs (Intel Xeon).", "single points in r²SCAN+rVV10, then rev-vdW-DF2, then r²SCAN, then PBE0-D3(BJ), in VASP, 11 runs (2 to 107 atoms): 379 to 17,123 s each on 16 vCPUs (AMD EPYC, Intel Xeon).", "r²SCAN+rVV10 relaxation of the film alone, in VASP, 14 runs (105 atoms): 511 to 4,583 s each on 16 vCPUs (AMD EPYC, Intel Xeon).", "the search for sites and paths with the learned potential PET-MAD-S 1.6, 5 runs (107 atoms): 2,601 to 9,592 s each on 16 vCPUs (AMD EPYC).", "r²SCAN+rVV10 relaxation of the gas at a site, in VASP, 38 runs (107 atoms): 1,315 to 5,990 s each on 16 vCPUs (AMD EPYC, Intel Xeon).", "r²SCAN+rVV10 search for the saddle at a top, in VASP, 76 runs (107 atoms): 1,813 to 20,824 s each on 16 vCPUs (AMD EPYC, Intel Xeon).", "r²SCAN+rVV10 relaxations from both sides of the highest top, in VASP, 5 runs (107 atoms): 8,921 to 12,344 s each on 16 vCPUs (AMD EPYC, Intel Xeon).", "single points in VASP, with no result as it ran out of memory, 5 runs: 3,515 to 4,493 s each on 16 vCPUs (AMD EPYC, Intel Xeon).", "single points in r²SCAN+rVV10, then rev-vdW-DF2, then r²SCAN, then PBE0-D3(BJ), in VASP, 5 runs (107 atoms): 7,376 to 11,692 s each on 32 vCPUs (AMD EPYC, Intel Xeon).", "single points in r²SCAN+rVV10, in VASP, 10 runs (105 atoms): 718 to 1,032 s each on 16 vCPUs (AMD EPYC, Intel Xeon).", "r²SCAN+rVV10 vibrations of the gas in the held film, in VASP, 10 runs (107 atoms): 2,496 to 5,387 s each on 16 vCPUs (AMD EPYC, Intel Xeon)."]}